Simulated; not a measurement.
{"formula": "Y2MgIr2", "space_group": "C2/c", "property": "Mössbauer parameters", "of": {"nucleus": "193Ir"}, "method": {"name": "r²SCAN", "program": "dft", "known_error": "These runs use's own PAW data, which differ from the ground state's."}, "notes": ["Spin–orbit coupling is left out, which can move the gradients at and beside Ir. In our tests it moved some heavy elements' by next to nothing, and Bi's in Bi₂Se₃ by over half."], "caution": "The crystal's structure or ground state is in some doubt; see the notes after the results.", "structure": {"cell": {"a": 10.204, "b": 5.44, "c": 8.04, "beta": 107.92}, "sites": [["Y", "8f", 0.1456, 0.1538, 0.1469], ["Mg", "4e", 0, 0.6328, 0.25], ["Ir", "8f", 0.1401, 0.3444, 0.5156]], "relaxed_in": "r²SCAN", "starting_structure": "a calculated one from the Alexandria database"}, "values": {"sites": {"Ir": {"isomer_shift_mm_per_s": 1.81, "quadrupole_splitting_mm_per_s": -4.81, "Vzz_1e21_V_per_m2": -31.0, "asymmetry": 0.21, "Vzz_axis": "towards a neighbouring Ir"}}}, "ground_state": {"method": "r²SCAN", "program": "dft", "energy_above_hull_meV_per_atom": 28, "magnetic_order": "none"}, "notes_on_the_results": {"notes": ["The parameters are for atoms at rest. Velocities are for the γ ray of 73 keV. The splitting has the sign of eQVzz, for the ground level's tabulated quadrupole moment Q of +751 mb (Stone, IAEA, INDC(NDS)-0833, 2021).", "By Löwdin's projections in the DFT code, Ir's d orbitals hold 8.27 electrons, and dxy + dx²−y² − (dxz + dyz)/2 − dz² is +0.18, with z along the axis of Vzz. These counts move charge from anions to cations, so they compare only between sites with like neighbours, and to about 0.03 electron. A positive imbalance makes Vzz more positive, but uneven p orbitals, which aren't counted, often outweigh it.", "The isomer shift is against Ir metal, from the density at the nucleus by a straight line that is fitted to the measured shifts of 7 sites. So few sites make the known error itself unsure, and five of them are complex ions, which we calculated in salts of our own choice.", "The remaining notes are on the crystal's structure and ground state.", "The crystal lies 28 meV per atom above another structure of this formula, one from Alexandria in space group Immm."]}, "run_times": {"this_property": ["r²SCAN single point with electric field gradients (10 atoms, 1,920 k-points): 32 s on 16 vCPUs (Intel Xeon).", "r²SCAN single point with electric field gradients on a coarser k-mesh as a check (10 atoms, 1,008 k-points): 79 s on 4 vCPUs (Intel Xeon).", "r²SCAN single point (10 atoms, 450 k-points): 12 s on 16 vCPUs (AMD EPYC).", "Together these used 17 vCPU-minutes."]}}